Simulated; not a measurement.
{"formula": "YVO4", "space_group": "I4_1/a", "property": "Seebeck coefficient against doping and temperature", "of": {"carriers": "electrons"}, "method": {"name": "Boltzmann equation at a constant relaxation time, on HSE06's bands with spin–orbit coupling, as our own script fitted them to its levels and r²SCAN's", "program": "The DFT code and BoltzTraP2 26.3.1", "known_error": "In our only tests with gaps over 1 eV in r²SCAN, on three oxides and TiCoSb, whose gaps reach 2.2 eV, it fell short of all 14 measured coefficients, typically by a third."}, "notes": ["BoltzTraP2 interpolated the bands from 152 k-points that symmetry leaves distinct, and misses further points near the edges by about 1 meV.", "Each mass is that of one parabolic band with as many electrons and the same conductivity or Seebeck coefficient.", "The values without an axis are for grains of all orientations side by side.", "While one sign of carrier conducts, the coefficient depends on how the relaxation time changes with energy, and not on its length. The second set of values has scattering in proportion to the density of states, which in doped crystals missed measurements by more, nearly always falling short, and sometimes had the wrong sign.", "Doping only moves the Fermi level in the static crystal's bands, which is crude at 10²¹ per cm³. Phonon drag and polarons are left out, and whether the crystal can be so doped or so heated isn't calculated.", "The remaining notes are on the crystal's structure and ground state.", "A real form can lie above another if it is made at high pressure or temperature. DFT can also misrank two forms, as r²SCAN puts rutile above anatase, and hcp Co above bcc.", "In our tests on thirteen oxides of pentavalent V, the gap in r²SCAN was from 13% narrower than the measured one to 30% wider, and more often wider."], "caution": "Some of these results are doubtful; see the notes after them.", "values": {"net_doping_per_cm3": [1e+18, 1e+19, 1e+20, 1e+21], "seebeck_coefficient_microvolt_per_K": {"300 K": [-726, -528, -332, -158], "600 K": [-820, -621, -423, -230], "900 K": [-855, -657, -459, -261]}, "seebeck_coefficient_with_scattering_by_density_of_states_microvolt_per_K": {"300 K": [-652, -454, -260, -87], "600 K": [-755, -557, -360, -173], "900 K": [-811, -613, -415, -222]}, "seebeck_coefficient_by_axis_microvolt_per_K": {"a": {"300 K": [-725, -527, -331, -157], "600 K": [-819, -620, -423, -230], "900 K": [-854, -656, -458, -260]}, "c": {"300 K": [-741, -543, -348, -170], "600 K": [-829, -631, -433, -239], "900 K": [-870, -672, -474, -277]}}, "conductivity_over_relaxation_time_1e18_per_ohm_m_s": {"300 K": [0.0083, 0.083, 0.82, 7.7], "600 K": [0.0065, 0.065, 0.64, 6.1], "900 K": [0.0052, 0.052, 0.51, 4.9]}, "conductivity_over_relaxation_time_by_axis_1e18_per_ohm_m_s": {"a": {"300 K": [0.012, 0.12, 1.2, 11], "600 K": [0.0091, 0.091, 0.9, 8.5], "900 K": [0.0072, 0.072, 0.72, 6.9]}, "c": {"300 K": [0.0014, 0.014, 0.14, 1.4], "600 K": [0.0012, 0.012, 0.12, 1.2], "900 K": [0.001, 0.01, 0.1, 1.0]}}, "fermi_level_above_the_conduction_band_bottom_eV": {"300 K": [-0.15, -0.09, -0.03, 0.05], "600 K": [-0.37, -0.25, -0.13, 0.0], "900 K": [-0.61, -0.43, -0.25, -0.06]}, "conductivity_mass_in_electron_masses": {"300 K": [3.4, 3.4, 3.4, 3.7], "600 K": [4.4, 4.4, 4.4, 4.6], "900 K": [5.5, 5.5, 5.5, 5.7]}, "seebeck_mass_in_electron_masses": {"300 K": [6.1, 6.1, 6.1, 6.6], "600 K": [6.2, 6.2, 6.2, 6.2], "900 K": [5.5, 5.5, 5.5, 5.4]}, "highest_power_factor_over_relaxation_time_1e10_W_per_m_K2_s": {"300 K": 19, "600 K": 32, "900 K": 34}, "doping_at_that_power_factor_per_cm3": {"300 K": 1e+21, "600 K": 1e+21, "900 K": 1e+21}, "seebeck_coefficient_at_that_power_factor_microvolt_per_K": {"300 K": -158, "600 K": -230, "900 K": -261}, "gap_of_these_bands_eV": 4.4}, "structure": {"origin_choice": 2, "cell": {"a": 5.028, "c": 11.203}, "sites": [["Y", "4a", 0, 0.25, 0.125], ["V", "4b", 0, 0.25, 0.625], ["O", "16f", 0.1446, 0.0034, 0.2946]], "relaxed_in": "r²SCAN", "starting_structure": "a calculated one from the Open Quantum Materials Database"}, "ground_state": {"method": "r²SCAN", "program": "dft", "energy_above_hull_meV_per_atom": 24, "magnetic_order": "none"}, "notes_on_the_results": {"notes": ["The bands are r²SCAN's, corrected by a fit to HSE06's own levels at 42 k-points. Near the edges the fit misses a point that is left out of it by about 3 meV, on average.", "The bands have a gap of 4.40 eV, against a gap of 3.17 eV in r²SCAN with spin–orbit coupling.", "Within 0.3 eV of their bottom, the conduction bands have minima at Γ (one valley), at the zone-boundary point k = (0, 0, 1) (one valley, 0.02 eV higher) and at a point near k = (0.54, 0.39, 0) (one valley, 0.10 eV higher). Here k is in the reciprocal axes of the conventional cell. Valleys with a barrier of under 15 meV between them count as one.", "The highest power factor is sought among the dopings of 10¹⁷ to 10²¹ per cm³ that give the coefficient the carriers' own sign, and leave the Fermi level within 0.5 eV of the gap. At 300, 600 and 900 K it is still rising at one of those limits.", "The remaining notes are on the crystal's structure and ground state.", "The crystal's relaxation began in space group C2/c with 12 atoms in the primitive cell, and ended within 0.03 Å of the higher symmetry of space group I4_1/a.", "The crystal lies 24 meV per atom above another structure of this formula, a measured one (COD 9009764) in space group I4_1/amd."]}, "run_times": {"this_property": ["r²SCAN+SOC single point with band energies, 4 runs (12 atoms, 75 k-points): from 9 s (bands at 8 k-points) to 17 s (bands at 44 k-points) on 16 vCPUs, summing to 47 s.", "Gaussian-process model of a hybrid's correction to the bands, 3 runs: 1 to 2 s each on 4 vCPUs (AMD EPYC), summing to 5 s.", "HSE06+SOC single point with band energies, 2 runs (12 atoms, 32 k-points, light settings): 59 s (bands at 19 k-points) and 87 s (bands at 15 k-points) on 16 vCPUs (Intel Xeon).", "BoltzTraP2, band interpolation and Boltzmann transport (12 atoms, 11 bands, 152 irreducible k-points): 7 s on 4 vCPUs (AMD EPYC).", "BoltzTraP2, band interpolation and search for valleys (12 atoms, 11 bands, 152 irreducible k-points): 3 s on 4 vCPUs (AMD EPYC).", "Together these used 52 vCPU-minutes."]}}